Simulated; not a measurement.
{"formula": "CuCdVO4", "space_group": "Cmcm", "property": "refractive index and optical absorption", "method": {"name": "r²SCAN by independent particles, moved to HSE06's gap, without excitons, local fields, phonons or spin–orbit coupling", "program": "dft", "known_error": "In our tests on 54 crystals with direct gaps over 1.2 eV, it missed the refractive index measured below the gap by 3% on average, while Abbe numbers were about a quarter too high, and absorption near the edge was often only half the measured."}, "notes": ["The onsets share the error of HSE06's gap. In our tests on 25 oxides of early transition metals to which it gave 2 to 4 eV, HSE06 missed the measured gap, mostly an edge of absorption, by 0.4 eV on average, and was usually too wide.", "Coordinates of k are in the reciprocal axes of the conventional cell.", "The remaining notes are on the crystal's structure and ground state.", "r²SCAN binds monovalent Cu in oxides too weakly against divalent Cu and the metal, by about 0.1 eV for each Cu atom in our test against measurement. So it makes Cu₂O unstable against CuO and Cu, though the real one is stable.", "r²SCAN puts Cu's and Ag's filled d levels too high, so such a compound's gap is typically 0.8 to 1.5 eV too narrow, and can close."], "structure": {"cell": {"a": 5.982, "b": 8.996, "c": 6.492}, "sites": [["Cu", "4c", 0, 0.3075, 0.25], ["Cd", "4a", 0, 0, 0], ["V", "4c", 0, 0.6344, 0.25], ["O", "8f", 0, 0.2585, 0.5323], ["O", "8g", 0.2333, 0.5174, 0.25]], "relaxed_in": "r²SCAN", "starting_structure": "a measured one from the Crystallography Open Database"}, "values": {"refractive_index_at_long_wavelengths": 2.32, "electronic_permittivity": 5.39, "refractive_index_at_589_nm": 2.55, "refractive_index_at_589_nm_by_polarisation": {"along a": 2.26, "along b": 2.41, "along c": 2.93}, "birefringence_at_long_wavelengths": 0.409, "birefringence_at_589_nm": 0.669, "abbe_number": null, "onset_of_direct_absorption_at_1_per_μm_eV": 2.43, "onset_above_band_gap_eV": 0.09, "onset_of_direct_absorption_at_10_per_μm_eV": 2.61, "direct_absorption_at_589_nm_per_μm": 0, "efficiency_of_an_ideal_solar_cell_0.5_μm_thick_by_direct_absorption_percent": 13.1}, "ground_state": {"method": "r²SCAN", "program": "dft", "energy_above_hull_meV_per_atom": 27, "magnetic_order": "none"}, "notes_on_the_results": {"notes": ["Every transition is moved up by 1.16 eV, which makes the least direct gap 2.43 eV, as in HSE06. The band gap in HSE06 is 2.34 eV, and without phonons nothing is absorbed between the two.", "The transition across r²SCAN's least direct gap, at a point near k = (0, 1, 0.2), is weak: its Kane energy 2|p|²/m is 0.09 eV, as a mean over polarisations (0.00 along a, 0.00 along b and 0.27 along c). No transition at that point up to 3.0 eV higher has a mean Kane energy of 1 eV.", "Some polarisation reaches 1 per μm at 2.43 eV, and at 2.61 eV all of them do, a spread of 0.18 eV. By axis, it is first reached at 2.53 eV along a, 2.61 eV along b and 2.43 eV along c.", "Up to 9 eV, the mean ε₂, smoothed, has peaks of 5.3 at 3.6 eV, 3.4 at 4.9 eV and 6.3 at 7.8 eV.", "The mean index rises by 0.4298 from 656 to 486 nm, for an Abbe number of 3.6, which doesn't count, since the crystal absorbs at or near those wavelengths.", "Sunlight (AM1.5G) offers 8.4 mA/cm² above the band gap of 2.34 eV, of which a film 500 nm thick on a mirror, with no reflection at its front, absorbs 7.0 by direct transitions. With only the radiative loss of a perfect absorber with that gap, a film's efficiency would be 13.1%."]}, "run_times": {"this_property": ["HSE06 single point with band energies (14 atoms, 90 k-points, bands at 6 k-points): 30 s on 16 vCPUs (AMD EPYC).", "r²SCAN single point with independent-particle optics, 2 runs (14 atoms, 5×5×5 k-mesh): 19 s (1 k-point for the optics, 29 empty bands) and 3.8 min (50 empty bands) on 4 vCPUs (AMD EPYC).", "Together these used 25 vCPU-minutes."]}}